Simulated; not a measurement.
{"formula": "Rb2PbUSe4", "space_group": "P2/m", "property": "magnetic ground state among collinear orders", "method": {"name": "r²SCAN+rVV10", "program": "dft", "known_error": "On compounds of Ce, Yb and the actinides in our tests, it told rightly whether a magnet has a net moment or is an antiferromagnet in 29 of 41, and gave moments to 30 of 43 that have no magnetic order. Its competing phases and elements may have used any of our builds. Put on one zero, their energies agreed within 0.13 meV per atom in nine of ten, but about one magnetic run in fifty ended in another state."}, "notes": ["The moments are spins alone, and a site's is that within a sphere whose radius is about 0.4 of its atom's shortest bond.", "A label such as Se1 counts that element's sites, in the structure's order.", "The values with spin–orbit coupling rest on a further run, with no atom moved and the spins started along c. All the others leave it out. A small change in an actinide's spin doesn't show that the coupling matters little.", "A partly filled 5f shell has several states in r²SCAN, and a calculation can end in one that is up to 0.1 eV per atom above the lowest, with another gap and another ranking of the magnetic orders.", "The moments on uranium are the spins alone, without the orbital moment, which opposes the spin and is usually as large or larger. The real moments on uranium, and their order, may be quite different, or they may vanish.", "r²SCAN puts the filled 5f levels of uranium too high and the empty ones too low, so the real gap may be much wider than r²SCAN's."], "caution": "Some of these results are doubtful; see the notes after them.", "structure": {"cell": {"a": 7.579, "b": 4.347, "c": 8.188, "beta": 107.34}, "sites": [["Rb", "1a", 0, 0, 0], ["Rb", "1e", 0.5, 0.5, 0], ["Pb", "1f", 0, 0.5, 0.5], ["U", "1g", 0.5, 0, 0.5], ["Se", "2m", 0.2597, 0, 0.7024], ["Se", "2n", 0.2838, 0.5, 0.3012]], "relaxed_in": "r²SCAN+rVV10", "starting_structure": "a calculated one from the Alexandria database"}, "values": {"magnetic_order": "antiferromagnetic", "kind_of_order_is_decided_in_this_method": false, "net_moment_μB_per_formula_unit": 0.0, "site_moments_μB": {"U": [2.01, -2.01], "Se1": [0.05, -0.05], "Se2": [0.04, -0.04]}, "with_spin_orbit": {"sizes_of_spin_moments_μB": {"U": 1.89}}, "without_it_on_the_same_k_points": {"sizes_of_spin_moments_μB": {"U": 2.01}}, "list_of_orders": [{"order": "the ground state's order (spins opposed in none of the U–U pairs at 4.35 Å, all at 7.58 Å and none at 8.19 Å)", "energy_meV_per_magnetic_atom": -0.6}, {"order": "spins opposed in none of the U–U pairs at 4.35 Å, all at 7.58 Å and all at 8.19 Å", "energy_meV_per_magnetic_atom": -0.6}, {"order": "spins opposed in none of the U–U pairs at 4.35 Å, none at 7.58 Å and all at 8.19 Å", "energy_meV_per_magnetic_atom": -0.1}, {"order": "parallel spins", "energy_meV_per_magnetic_atom": 0}, {"order": "spins opposed in all of the U–U pairs at 4.35 Å, none at 7.58 Å and all at 8.19 Å", "energy_meV_per_magnetic_atom": 9.5}]}, "ground_state": {"method": "r²SCAN+rVV10", "program": "dft", "energy_above_hull_meV_per_atom": 0}, "notes_on_the_results": {"notes": ["By their coarse meshes of k-points, the list's energies can be several meV off.", "The magnetic order is undecided, since the lowest states are too close to rank with confidence. One of them has a net moment of 2.0 μB per formula unit, and the values are for another. Spins are parallel out to 4.35 Å, and opposed in all of the U–U pairs at 7.58 Å and in none at 8.19 Å. The spins form alternating (100) layers, 7.2 Å apart.", "This is the lowest state found from ten collinear starts. The list's distances and energies, per U, are from rougher runs with fewer k-points, on the structure relaxed from parallel spins. With the full k-points, and relaxed only where that promised a gain, this state lies 0.6 meV per U below parallel spins. Relaxing this order promised next to no gain, so its structure is the one to which the parallel start relaxed. The list leaves out further states, from +4.7 up."]}}